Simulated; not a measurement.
{"molecule": "RuH(PF3)", "what": "How hydrido(trifluorophosphine)ruthenium ionises, takes up an electron and breaks into ions, in the gas", "formula": "HF3PRu", "ligands": {"PF3": "trifluorophosphine"}, "about": "Each species is calculated as one molecule in vacuum, in its lowest form found. Molecules are chosen to fill series, and some have never been made.", "series": ["The ions of MH(PF3), in the gas", "The ions of RuHₙ(PF3), in the gas", "The ions of RuH(PF3)ₙ, in the gas", "Ions by the loss of H from MH(PF3), in the gas", "Ions by the loss of H from RuH(PF3)ₙ, in the gas", "Ions by the loss of PF3 from MH(PF3), in the gas", "Ions by the loss of PF3 from RuHₙ(PF3), in the gas", "Ions by the loss of PF3 from RuH(PF3)ₙ, in the gas"], "method": {"program": "PySCF 2.15.1, with density fitting. Our own code converges most of its orbitals, by direct minimisation, moves the atoms, and does some of its sums in a faster order.", "structures": "Relaxed in ωB97X-D3(BJ) and def2-TZVP (def2-SVP on C and H past 12 atoms), with core potentials beyond Kr, and with diffuse s and p functions for an anion. Differences of its forces gave the harmonic vibrations. Hirshfeld's charges and spins rest on spherical, spin-restricted Hartree–Fock atoms in their ground configurations, with fractional fillings.", "search": "A neutral's shapes, conformers and spins were searched with the learned potential OrbMol-v2, and then with DFT. Each ion was relaxed in its likely spins, first in def2-SVP, from the neutral's structure, from forms that the potential proposed and, with up to 8 atoms, from stretched and bent ones. It's the lowest form that any start reached, even if its bonds changed. Other isomers weren't searched for, and may lie lower.", "energies": "Differences of single points on those structures, with all electrons and scalar relativity (X2C), in x2c-TZVPPall with diffuse s, p and d functions (on H, x2c-TZVPall with a diffuse s). Each electronic state is the lowest found in ωB97X-D3(BJ), and the other methods start from it. Open shells are unrestricted, and so is a singlet where that was found to lower it. The main method is ωB97M-V, whose VV10 term is added after convergence, and B2GP-PLYP is a double hybrid. Each species has the spin that is lowest in ωB97M-V, unless all three other functionals put another lower. PBE0, and r²SCAN more so, tend to spread a hole or an extra electron too widely, which makes such ions too stable. An anion counts only if it holds its electron, in ωB97M-V and at its own structure, since the energy of one that doesn't depends on the basis.", "CCSD(T)": "On BHandHLYP's determinant of the same state, in x2c-QZVPPall with diffuse s to f functions (on H, x2c-TZVPPall with diffuse s and p). The empty orbitals are cut to the natural ones with fillings over about 10⁻⁴, and MP2 adds the rest. The valence is correlated, with the outer core of groups 1 to 12 and the filled d shell of groups 13 and 14. It isn't extrapolated to a complete basis.", "shared_terms": "Every method's value includes the same spin–orbit shift, from two-component X2C with Boettger's screening, in a split-valence basis, with 30% exact and 70% non-collinear Slater exchange, whose spin part is scaled where a transition metal's spin would otherwise change. In tests that scaling itself lowered a state by up to 0.14 eV (2% of an ionisation energy), and which states had it isn't recorded. The shift can also miss much of a degenerate level's lowering, which matters most in small radicals of heavy metals. Adiabatic values and thresholds are for 0 K, with the same unscaled zero-point energies. Vertical ones have none. An affinity is positive where the anion lies below the neutral.", "neutrals_whose_search_was_refined_in_PBE0-D3(BJ)_in_dft": ["PF3"]}, "checks_against_measurements": ["On 24 measured vertical ionisation energies of transition metals' compounds (d⁰ and d¹⁰ halides and oxides, metallocenes and two carbonyls), ωB97M-V is off by a mean of 0.22 eV (2.3%), which passes the limit of 5% that was set beforehand, as do its trends. It had no case like this one, so this counts as unchecked.", "On 23 measured adiabatic ionisation energies of transition metals' compounds (small oxides, carbonyls, Cp compounds and three monofluorides), ωB97M-V is off by a mean of 0.22 eV (2.9%), which passes the limit of 5% that was set beforehand, as do its trends. It had no case like this one, so this counts as unchecked.", "On 36 measured adiabatic electron affinities of transition metals' compounds (mostly oxides and carbonyls, with only two halides), ωB97M-V is off by a mean of 0.20 eV (9.8%), which passes the limit of 12% that was set beforehand, as do its trends. It had no case like this one, so this counts as unchecked.", "On 14 measured vertical detachment energies (two thirds of them of metal halides' closed-shell anions), ωB97M-V is off by a mean of 0.13 eV (2.7%), but that is too few to judge. It gave no value for 1 more. Its mean signed error is -2.0%, and its largest is 0.22 eV. Its differences between related molecules are 17% off, and 5 of the 5 that are clearly not zero have the right sign. The other methods' mean errors are PBE0-D3(BJ) 11.1% on 14, r²SCAN-D4 15.0% on 14, B2GP-PLYP-D3(BJ) 5.4% on 14, CCSD(T) 1.2% on 14.", "On 16 measured thresholds of dissociative ionisation (of halomethanes, three hydrides and three carbonyls), ωB97M-V is off by a mean of 0.25 eV (2.1%), which passes the limit of 3% that was set beforehand, as do its trends. It had no case like this one, so this counts as unchecked.", "Vertical affinities and the other thresholds have no check of their own."], "check_of_the_search": "120 of these molecules, of up to 25 atoms, were drawn at random and calculated again from other starts, with twice the search. Of 63 main-group ones, 59 kept their ionisation energies and adiabatic affinity within 0.05 eV (about 0.5% of an ionisation energy), and in 1 a value changed by over 0.2 eV or only one search found the ion. Of 57 with a transition metal, 54 kept their ionisation energies and adiabatic affinity within 0.05 eV (about 0.5% of an ionisation energy), and in none a value changed by over 0.2 eV or only one search found the ion.", "check_in_a_second_code": "Psi4 1.11 repeated ωB97M-V's single points for 56 small molecules drawn at random, from its own first guess and with no search for the electronic state. Of 99 adiabatic ionisation energies and affinities, 88 agree within 0.02 eV (about 0.2% of an ionisation energy, or 1% of an affinity), and 9 differ by over 0.1 eV. In 8 of those Psi4's total energies are the higher, as they would be if it stopped in a higher state. The median difference is 0.3 meV. ", "doubts": ["Some of these results are doubtful; see the notes after them."], "ionisation": {"vertical_ionisation_energy": {"eV": {"ωB97M-V": 8.11, "PBE0-D3(BJ)": 8.09, "r²SCAN-D4": 8.11, "B2GP-PLYP-D3(BJ)": 8.25, "CCSD(T)": 8.21}, "agreement": "They agree on its sign, and span 0.16 eV (2% of ωB97M-V's).", "of_which_eV": {"spin–orbit": 0.0}}, "adiabatic_ionisation_energy": {"eV": {"ωB97M-V": 7.76, "PBE0-D3(BJ)": 7.77, "r²SCAN-D4": 7.85, "B2GP-PLYP-D3(BJ)": 7.92, "CCSD(T)": 7.87}, "agreement": "They agree on its sign, and span 0.16 eV (2% of ωB97M-V's).", "of_which_eV": {"zero-point": 0.01, "spin–orbit": 0.0}}, "the_ion's_relaxation_from_the_neutral's_structure_in_ωB97M-V_eV": -0.36, "the_orbital_that_is_emptied_in_ωB97M-V": {"percent_on": {"Ru 4d": 100}, "rms_radius_Å": 1.1, "without_that_electron_it_is_a": "triplet"}}, "attachment": {"vertical_electron_affinity": {"eV": {"ωB97M-V": 0.73, "PBE0-D3(BJ)": 0.82, "r²SCAN-D4": 0.95, "B2GP-PLYP-D3(BJ)": 0.75, "CCSD(T)": 0.96}, "agreement": "They agree on its sign, and span 0.23 eV (32% of ωB97M-V's).", "of_which_eV": {"spin–orbit": 0.0}}, "adiabatic_electron_affinity": {"eV": {"ωB97M-V": 1.32, "PBE0-D3(BJ)": 1.17, "r²SCAN-D4": 1.33, "B2GP-PLYP-D3(BJ)": 1.33, "CCSD(T)": 1.3}, "agreement": "They agree on its sign, and span 0.16 eV (12% of ωB97M-V's).", "of_which_eV": {"zero-point": 0.07, "spin–orbit": 0.0}}, "anion's_vertical_detachment_energy": {"eV": {"ωB97M-V": 2.4, "PBE0-D3(BJ)": 2.12, "r²SCAN-D4": 2.34, "B2GP-PLYP-D3(BJ)": 2.47, "CCSD(T)": 2.38}, "agreement": "They agree on its sign, and span 0.35 eV (15% of ωB97M-V's).", "of_which_eV": {"spin–orbit": 0.0}}, "the_ion's_relaxation_from_the_neutral's_structure_in_ωB97M-V_eV": -0.53, "the_extra_electron's_orbital_in_the_relaxed_anion_in_ωB97M-V": {"percent_on": {"Ru 5s": 47, "Ru 4d": 47}, "rms_radius_Å": 1.8, "without_that_electron_it_is_a": "quartet"}}, "breaking": {"a_threshold_is": "The least energy that an electron has to bring, for two parts at rest in their lowest forms. An ion can appear later than that, since no barrier or rate of breaking is calculated, and attachment happens only at the molecule's resonances, which aren't calculated either. A negative threshold means that the step gives out energy. To break a bond into neutrals or an ion pair, an electron usually has to excite the molecule first, which can take several eV more than the energy given. Only the breaks that are listed were calculated, and another, such as one within a ligand or the loss of H2 or HX, may need less.", "breaks": [{"parts": [{"species": "Ru(PF3)", "name": "(trifluorophosphine)ruthenium", "spins": {"Ru(PF3)": "triplet"}, "notes": ["Its ions weren't calculated here."]}, {"species": "H", "name": "hydrogen atom", "spins": {"H": "doublet", "H⁺": "singlet", "H⁻": "singlet"}, "in_ωB97M-V_eV": {"adiabatic ionisation energy": 13.45, "adiabatic electron affinity": 0.76}}], "thresholds": [{"bond dissociation energy at 0 K": "RuH(PF3) → Ru(PF3) + H", "eV": {"ωB97M-V": 2.81, "PBE0-D3(BJ)": 2.73, "r²SCAN-D4": 2.86, "B2GP-PLYP-D3(BJ)": 2.77, "CCSD(T)": 2.92}, "agreement": "They agree on its sign, and span 0.19 eV (7% of ωB97M-V's).", "of_which_eV": {"zero-point": -0.2, "spin–orbit": -0.02}}, {"dissociative ionisation": "e⁻ + RuH(PF3) → Ru(PF3) + H⁺ + 2 e⁻", "eV": {"ωB97M-V": 16.27, "PBE0-D3(BJ)": 16.37, "r²SCAN-D4": 16.47, "B2GP-PLYP-D3(BJ)": 16.34, "CCSD(T)": 16.52}, "agreement": "They agree on its sign, and span 0.25 eV (2% of ωB97M-V's).", "of_which_eV": {"zero-point": -0.2, "spin–orbit": -0.02}, "dissociation_energy_of_RuH(PF3)⁺_into_these_in_ωB97M-V_eV": 8.51}, {"dissociative attachment": "e⁻ + RuH(PF3) → Ru(PF3) + H⁻", "eV": {"ωB97M-V": 2.05, "PBE0-D3(BJ)": 2.15, "r²SCAN-D4": 2.18, "B2GP-PLYP-D3(BJ)": 2.26, "CCSD(T)": 2.2}, "agreement": "They agree on its sign, and span 0.21 eV (10% of ωB97M-V's).", "of_which_eV": {"zero-point": -0.2, "spin–orbit": -0.02}, "dissociation_energy_of_RuH(PF3)⁻_into_these_in_ωB97M-V_eV": 3.37}]}, {"parts": [{"species": "RuH", "name": "ruthenium monohydride", "spins": {"RuH": "quartet", "RuH⁺": "quintet", "RuH⁻": "triplet"}, "in_ωB97M-V_eV": {"adiabatic ionisation energy": 8.23, "adiabatic electron affinity": 0.66}}, {"species": "PF3", "name": "phosphorus trifluoride", "spins": {"PF3": "singlet", "PF3⁺": "doublet", "PF3⁻": "doublet"}, "in_ωB97M-V_eV": {"adiabatic ionisation energy": 11.4, "adiabatic electron affinity": -0.36}}], "thresholds": [{"bond dissociation energy at 0 K": "RuH(PF3) → RuH + PF3", "eV": {"ωB97M-V": 1.93, "PBE0-D3(BJ)": 2.04, "r²SCAN-D4": 2.26, "B2GP-PLYP-D3(BJ)": 2.24, "CCSD(T)": 2.13}, "agreement": "They agree on its sign, and span 0.33 eV (17% of ωB97M-V's).", "of_which_eV": {"zero-point": -0.12, "spin–orbit": -0.02}}, {"dissociative ionisation": "e⁻ + RuH(PF3) → RuH⁺ + PF3 + 2 e⁻", "eV": {"ωB97M-V": 10.16, "PBE0-D3(BJ)": 10.31, "r²SCAN-D4": 10.59, "B2GP-PLYP-D3(BJ)": 10.43, "CCSD(T)": 10.28}, "agreement": "They agree on its sign, and span 0.43 eV (4% of ωB97M-V's).", "of_which_eV": {"zero-point": -0.12, "spin–orbit": -0.02}, "dissociation_energy_of_RuH(PF3)⁺_into_these_in_ωB97M-V_eV": 2.4}, {"dissociative ionisation": "e⁻ + RuH(PF3) → RuH + PF3⁺ + 2 e⁻", "eV": {"ωB97M-V": 13.33, "PBE0-D3(BJ)": 13.22, "r²SCAN-D4": 13.28, "B2GP-PLYP-D3(BJ)": 13.49, "CCSD(T)": 13.46}, "agreement": "They agree on its sign, and span 0.27 eV (2% of ωB97M-V's).", "of_which_eV": {"zero-point": -0.09, "spin–orbit": -0.02}, "dissociation_energy_of_RuH(PF3)⁺_into_these_in_ωB97M-V_eV": 5.57}, {"dissociative attachment": "e⁻ + RuH(PF3) → RuH⁻ + PF3", "eV": {"ωB97M-V": 1.27, "PBE0-D3(BJ)": 1.44, "r²SCAN-D4": 1.55, "B2GP-PLYP-D3(BJ)": 1.73, "CCSD(T)": 1.38}, "agreement": "They agree on its sign, and span 0.46 eV (36% of ωB97M-V's).", "of_which_eV": {"zero-point": -0.14, "spin–orbit": -0.02}, "dissociation_energy_of_RuH(PF3)⁻_into_these_in_ωB97M-V_eV": 2.59}, {"dissociative attachment": "e⁻ + RuH(PF3) → RuH + PF3⁻", "eV": {"ωB97M-V": 2.29, "PBE0-D3(BJ)": 2.25, "r²SCAN-D4": 2.43, "B2GP-PLYP-D3(BJ)": 2.58, "CCSD(T)": 2.57}, "agreement": "They agree on its sign, and span 0.33 eV (14% of ωB97M-V's).", "of_which_eV": {"zero-point": -0.2, "spin–orbit": -0.02}, "dissociation_energy_of_RuH(PF3)⁻_into_these_in_ωB97M-V_eV": 3.61}, {"ion pair": "e⁻ + RuH(PF3) → RuH⁺ + PF3⁻ + e⁻", "eV": {"ωB97M-V": 10.52, "PBE0-D3(BJ)": 10.51, "r²SCAN-D4": 10.75, "B2GP-PLYP-D3(BJ)": 10.77, "CCSD(T)": 10.72}, "agreement": "They agree on its sign, and span 0.26 eV (2% of ωB97M-V's).", "of_which_eV": {"zero-point": -0.2, "spin–orbit": -0.02}}]}], "notes": ["Some or all of the channels that give an ion of Ru(PF3) are missing here, and they may need much less than those given."]}, "structures": [{"species": "RuH(PF3)", "spin": "doublet", "⟨S²⟩_in_ωB97M-V": 0.75, "spins_relaxed": ["doublet", "quartet"], "starts_relaxed": {"by the learned potential": 46, "by DFT": 10}, "in_ωB97X-D3(BJ)": {"parts": [{"part": "Ru", "count": 1, "Hirshfeld_charge_e": 0.2, "Hirshfeld_spin": 0.98}, {"part": "H", "count": 1, "distances_Å": {"Ru–H": 1.563}, "Hirshfeld_charge_e": -0.1, "Hirshfeld_spin": -0.01}, {"part": "PF3", "count": 1, "distances_Å": {"Ru–P": 2.064}, "Hirshfeld_charge_e": -0.1, "Hirshfeld_spin": 0.03}], "angles_degrees": {"H–Ru–P": [81]}, "zero_point_energy_eV": 0.476, "harmonic_wavenumbers_cm⁻¹": "182 193 207 318 366 376 554 682 868 874 917 2144", "atoms_Å": "Ru 0.000 0.000 0.000; H -0.774 -1.318 -0.324; F -0.677 -0.193 -3.066; P 0.477 -0.165 -2.002; F 1.383 0.896 -2.738; F 1.236 -1.442 -2.508"}}, {"species": "RuH(PF3)⁺", "spin": "triplet", "⟨S²⟩_in_ωB97M-V": 2.01, "spins_relaxed": ["singlet", "triplet", "quintet"], "electronic_energies_of_other_low_spins_over_this_one_eV": {"singlet": {"ωB97M-V": 0.29, "PBE0-D3(BJ)": 0.31, "r²SCAN-D4": 0.26, "B2GP-PLYP-D3(BJ)": 0.32, "note": "This is a mixture of spins (⟨S²⟩ is 0.88 in ωB97M-V), so the pure singlet's gap may differ much. It's probably about twice as large."}}, "starts_relaxed": {"by the learned potential": 64, "by DFT": 15}, "in_ωB97X-D3(BJ)": {"parts": [{"part": "Ru", "count": 1, "Hirshfeld_charge_e": 0.69, "Hirshfeld_spin": 1.97}, {"part": "H", "count": 1, "distances_Å": {"Ru–H": 1.56}, "Hirshfeld_charge_e": 0.0, "Hirshfeld_spin": 0.01}, {"part": "PF3", "count": 1, "distances_Å": {"Ru–P": 2.17}, "Hirshfeld_charge_e": 0.31, "Hirshfeld_spin": 0.02}], "angles_degrees": {"H–Ru–P": [74]}, "zero_point_energy_eV": 0.483, "harmonic_wavenumbers_cm⁻¹": "106 188 200 274 367 372 535 602 958 1000 1009 2183", "atoms_Å": "Ru 0.000 0.000 0.000; H -0.729 -1.312 -0.424; F -0.827 -0.301 -3.028; P 0.401 -0.262 -2.116; F 1.263 0.815 -2.791; F 1.141 -1.546 -2.498"}}, {"species": "RuH(PF3)⁻", "spin": "triplet", "⟨S²⟩_in_ωB97M-V": 2.03, "spins_relaxed": ["singlet", "triplet", "quintet"], "electronic_energies_of_other_low_spins_over_this_one_eV": {"singlet": {"ωB97M-V": 0.35, "PBE0-D3(BJ)": 0.19, "r²SCAN-D4": 0.35, "B2GP-PLYP-D3(BJ)": 0.29, "note": "This is a mixture of spins (⟨S²⟩ is 0.99 in ωB97M-V), so the pure singlet's gap may differ much. It's probably about twice as large."}}, "starts_relaxed": {"by the learned potential": 60, "by DFT": 15}, "in_ωB97X-D3(BJ)": {"parts": [{"part": "Ru", "count": 1, "Hirshfeld_charge_e": -0.23, "Hirshfeld_spin": 2.09}, {"part": "H", "count": 1, "distances_Å": {"Ru–H": 1.758}, "Hirshfeld_charge_e": -0.3, "Hirshfeld_spin": 0.0}, {"part": "PF3", "count": 1, "distances_Å": {"Ru–P": 2.096}, "Hirshfeld_charge_e": -0.47, "Hirshfeld_spin": -0.1}], "angles_degrees": {"H–Ru–P": [180]}, "zero_point_energy_eV": 0.41, "harmonic_wavenumbers_cm⁻¹": "138 141 317 336 336 492 493 535 731 732 824 1536", "atoms_Å": "Ru 0.000 0.000 0.000; H -0.779 -0.367 1.532; F 0.183 0.310 -3.255; P 0.930 0.437 -1.826; F 1.540 1.892 -2.184; F 2.249 -0.335 -2.356"}}], "notes_on_the_results": {"doubts": ["In r²SCAN-D4, RuH(PF3)⁻ slid away from the electronic state that it started in.", "The methods disagree on the spin of RuH⁺: the triplet is lower in ωB97M-V, by up to 0.20 eV. The relaxed RuH⁺ is taken as the quintet in every method.", "In ωB97M-V, RuH⁻ is a mixture of spins (⟨S²⟩ is 2.32, against 2.00 for a pure triplet), and no energy is corrected for that.", "In ωB97M-V, RuH(PF3)⁻ at the neutral's structure is a mixture of spins (⟨S²⟩ is 0.58, against 0.00 for a pure singlet), and no energy is corrected for that."]}, "run_times": ["search over shapes, conformers and spins, with the learned potential OrbMol-v2, 3 runs (2 to 6 atoms): 12 to 37 s each on 4 vCPUs (AMD EPYC, Intel Xeon).", "ωB97X-D3(BJ) relaxations of a neutral species, with its vibrations, and its single points in four functionals and with spin–orbit coupling, and its ions at that structure, its Hartree–Fock orbitals and its dipole in small fields, in PySCF, 4 runs (1 to 6 atoms): 6 to 1,316 s each on 4 vCPUs (AMD EPYC, Intel Xeon).", "CCSD(T) in a quadruple-zeta basis, in PySCF, 7 runs (5 to 6 atoms): 1,014 to 1,817 s each on 16 vCPUs (AMD EPYC, Intel Xeon).", "search over the ions' shapes, conformers and spins, with the learned potential OrbMol-v2, 2 runs (4 to 6 atoms): 19 to 37 s each on 4 vCPUs (AMD EPYC).", "ωB97X-D3(BJ) relaxations of a cation, with its vibrations, and its single points in four functionals and with spin–orbit coupling, in PySCF, 4 runs (1 to 6 atoms): 4 to 1,364 s each on 4 vCPUs (AMD EPYC).", "ωB97X-D3(BJ) relaxations of an anion, with its vibrations, and its single points in four functionals and with spin–orbit coupling, in PySCF, 4 runs (1 to 6 atoms): 4 to 1,894 s each on 4 vCPUs (AMD EPYC).", "ωB97X-D3(BJ) relaxations of a neutral species, with its vibrations, and its single points in four functionals and with spin–orbit coupling, in PySCF (5 atoms): 804 s on 4 vCPUs (Intel Xeon).", "CCSD(T) in a quadruple-zeta basis, in PySCF, 6 runs (1 to 2 atoms): 4 to 128 s each on 4 vCPUs (AMD EPYC).", "CCSD(T) in a quadruple-zeta basis, in PySCF, 3 runs (4 atoms): 95 to 229 s each on 8 vCPUs (AMD EPYC).", "a repeat of two charges' ωB97M-V single points, for the orbital between them, in PySCF (6 atoms): 145 s on 4 vCPUs (Intel Xeon)."]}